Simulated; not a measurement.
{"formula": "TaVMo6", "space_group": "P4/mmm", "property": "Bader charges", "method": {"name": "r²SCAN, with Bader's analysis of the density", "program": "our DFT code", "known_error": "In our tests on over 100 crystals, our DFT code's and VASP's mean charges of an element differed by 0.01 e in the median, and by about 0.3 e at most, in perchlorates, where our DFT code's match a calculation with all the electrons."}, "notes": ["Sites are numbered by element in the order of the structure's list, and are given only where an element's atoms differ by 0.05 e or more.", "A Bader charge is not an oxidation state: in a salt it's usually smaller, and in an alloy it also counts how the atoms share the space.", "Our own script averages the atoms' charges, and gives any maximum of the density on a bond between two like atoms of a non-metal or metalloid to those atoms.", "Electrons between the atoms, as in an electride, count as an atom's unless the density has a maximum there.", "The values leave out spin–orbit coupling."], "values": {"mean_charges_e": {"Ta": 0.59, "V": 0.73, "Mo": -0.22}, "charges_of_unlike_sites_e": {"Mo1": -0.09, "Mo2": -0.07, "Mo3": -0.29}, "mean_basin_volumes_Å3": {"Ta": 14.8, "V": 11.0, "Mo": 16.5}}, "structure": {"cell": {"a": 4.447, "c": 6.303}, "sites": [["Ta", "1a", 0, 0, 0], ["V", "1d", 0.5, 0.5, 0.5], ["Mo", "1b", 0, 0, 0.5], ["Mo", "1c", 0.5, 0.5, 0], ["Mo", "4i", 0, 0.5, 0.255]], "relaxed_in": "r²SCAN", "starting_structure": "a calculated one from the Open Quantum Materials Database"}, "ground_state": {"method": "r²SCAN", "program": "our DFT code", "energy_above_hull_meV_per_atom": 23, "magnetic_order": "none"}, "run_times": {"this_property": ["Our DFT code, r²SCAN single point with Bader charges (8 atoms, 720 k-points): 73 s on 4 vCPUs (Intel Xeon)."]}}